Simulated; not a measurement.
{"formula": "Rh2MnAl", "space_group": "Fm-3m", "property": "surface energy and work function", "of": {"face": "(1 1 0)", "termination": "Rh2MnAl, with Rh2MnAl at 2.12 Å beneath it as cut"}, "method": {"name": "r²SCAN on a slab", "program": "dft", "known_error": "In our r²SCAN tests on four faces of Fe and Ni, work functions were 0.25 to 1.0 eV too low, and Fe's mean surface energy matched measurement; other magnets' are untested."}, "notes": ["Those differ slightly, which adds to the error of any difference between the runs, and can by itself fail a check.", "The slab was started in the crystal's magnetic order, and no other was tried at the face.", "The surface stress is rough: in our test on one face of a metal, it went from 0.8 to 1.9 N/m with the mesh and the thickness.", "The moments are sizes, for each element's outermost atoms, however deep those lie. Each is within a sphere whose radius is about 0.4 of its atom's shortest bond, so a change in that bond at the face changes the value by that alone.", "The cut breaks 15.6 Mn–Al (3.01 Å), 15.6 Rh–Al (2.60 Å), 15.6 Rh–Mn (2.61 Å) and 15.6 Rh–Rh (3.00 to 3.02 Å) bonds per nm², for the two new faces together.", "The slab is bare and stoichiometric. A learned potential (PET-OMat) chose its cut and starting positions, from which r²SCAN relaxed it. A reconstruction may have been missed, and no other thickness was tried.", "The remaining notes are on the crystal's structure and ground state.", "r²SCAN can give a metal moments that are too large, or that the real one lacks, and can choose the wrong order."], "structure": {"cell": {"a": 6.013}, "sites": [["Rh", "8c", 0.25, 0.25, 0.25], ["Mn", "4a", 0, 0, 0], ["Al", "4b", 0.5, 0.5, 0.5]], "relaxed_in": "r²SCAN", "starting_structure": "a calculated one from the Materials Project", "slab": {"atoms": 40, "thickness_A": 10.6, "surface_cell": {"a": 7.36, "b": 7.37, "gamma": 70.6}}}, "values": {"surface_energy_J_per_m2": 2.1, "work_function_eV": 4.62, "tensile_surface_stress_averaged_over_directions_N_per_m": 2.6, "outer_atoms_move_out_from_slab_middle_A": {"Rh": -0.1, "Mn": 0.11, "Al": -0.04}, "moment_within_spheres_of_topmost_atoms_μB": {"Mn": 4.06}, "their_moment_within_spheres_in_the_crystal_μB": {"Mn": 3.88}}, "ground_state": {"method": "r²SCAN", "program": "dft", "energy_above_hull_meV_per_atom": 0, "magnetic_order": "antiferromagnetic"}, "run_times": {"this_property": ["The learned potential PET-OMat, first guess at the structure, which DFT may not use (8 atoms): 14 s on 4 vCPUs (AMD EPYC).", "The learned potential PET-OMat, screening and relaxations of candidate slabs, 3 runs (at most 96 atoms): from 20 s (1 face) to 67 s (8 faces) on 16 vCPUs, summing to 1.8 min.", "r²SCAN relaxation in a fixed cell, 5 runs (spin-polarised, cell with vacuum): from 32 s (16 atoms, 81 k-points, 4 steps) to 2.3 min (32 atoms, 45 k-points, 5 steps) on 16 vCPUs (AMD EPYC), summing to 5.5 min.", "r²SCAN single point, 8 runs (spin-polarised): from 17 s (8 atoms, 1,690 k-points) to 3.4 min (32 atoms, 104 k-points, cell with vacuum) on 16 vCPUs (AMD EPYC), summing to 11 min.", "r²SCAN single point (32 atoms, 104 k-points, spin-polarised, cell with vacuum): 3.2 min on 16 vCPUs (AMD EPYC).", "Together these used 5.7 vCPU-hours.", "These runs were for 5 cuts of its faces together."]}}